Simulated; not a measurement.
{"material": "amorphous Ta₀.₉Si₀.₁O₂.₄₅ on Si", "family": "amorphous insulators on silicon, germanium and other cubic channels", "design": {"channel": "Si", "host": "Ta", "guest": "Si", "share": 0.1, "nitrogen": 0}, "what": "one cell of amorphous Ta₀.₉Si₀.₁O₂.₄₅", "formula": "Ta26O71Si3", "method": "Quenched from the melt with the learned potential PET-MAD, which also gave the vibrations, and relaxed with its cell in r²SCAN (our DFT code). The gap with vibrations is from one snapshot, so its difference from the gap at rest is noisy. A gap is at Γ. It passes over one filled level for every 20 anions, and up to as many empty ones that are spread over fewer than ten atoms. The optical permittivity is from r²SCAN in VASP.", "check_against_measurements": {"summary": "This method failed its check, against internal photoemission from one group on 12 channels and photoemission from seven groups on silicon. Between channels, a change in the insulator's conduction edge over the channel's valence edge was 0.68 eV off (root mean square), where 0.5 was allowed and predicting no change gives 0.70. A change of insulator was 0.69 eV off for electrons, against 0.64, and 0.87 for holes, against 0.92. Without silica, both were about twice as far off as predicting no change. Against internal photoemission, the conduction edges of insulators other than silica lay 0.5 eV too low on silicon, on average, and 0.5 eV too high on germanium. Barriers for holes were 0.7 eV too high on average, and Al₂O₃'s and HfO₂'s on silicon 0.9 to 2.3 eV too high. Nine of the alloy channels weren't compared, SiGe among them. The channel's gap, which the barrier for electrons subtracts, is unchecked, as are the density, the permittivity and the bonds.", "properties": {}}, "caveats": ["By our own rule, a cell is partly crystallised if its cations' strongest Bragg peak is over half a perfect crystal's. Glassy ones have 0.15 to 0.4 of it, and some lie between.", "The hybrid's gaps of these glasses can miss those of real films by about 2 eV either way. Silica's is 9.9 eV against a measured 8.9 (Afanas'ev and Stesmans, 2000)."], "quench_ps": 14.7, "partly_crystallised": false, "density_g_cm3": 5.889, "optical_permittivity_zz": 3.378, "gap_ev": {"r2scan": 3.999, "hse06": 5.053, "dielectric_dependent_pbe0": 6.253, "dielectric_dependent_pbe0_with_vibrations": 6.063}, "cations": {"Si": {"anions_around": 4.0, "median_bond_angstrom": 1.624}, "Ta": {"anions_around": 5.231, "median_bond_angstrom": 1.93}}, "largest_force_left_ev_angstrom": 0.051, "structure_from_learned_potential": {"lattice_angstrom": [[11.838, 0.0, 0.0], [0.0, 11.838, 0.0], [0.0, 0.0, 11.838]], "sites_fractional": [["O", 0.4168, 0.0432, 0.1018], ["Ta", 0.3964, 0.4861, 0.0898], ["Ta", 0.428, 0.1826, 0.0093], ["O", 0.5471, 0.6306, 0.6535], ["Ta", 0.4436, 0.9062, 0.8107], ["O", 0.2578, 0.1634, 0.998], ["O", 0.3413, 0.6525, 0.4432], ["Ta", 0.4672, 0.7278, 0.3858], ["O", 0.0557, 0.1517, 0.9884], ["O", 0.4178, 0.0068, 0.6953], ["Ta", 0.8163, 0.4273, 0.9633], ["O", 0.7768, 0.6945, 0.639], ["O", 0.501, 0.8212, 0.501], ["O", 0.7347, 0.8282, 0.4655], ["O", 0.3018, 0.5394, 0.9698], ["Ta", 0.4979, 0.935, 0.1805], ["O", 0.1412, 0.3833, 0.1069], ["O", 0.9824, 0.439, 0.2874], ["Ta", 0.943, 0.6688, 0.5822], ["O", 0.3339, 0.2172, 0.6495], ["O", 0.5961, 0.8572, 0.7039], ["Ta", 0.8575, 0.9434, 0.4948], ["O", 0.3108, 0.9496, 0.8984], ["O", 0.7656, 0.0336, 0.9174], ["O", 0.4106, 0.7476, 0.8231], ["O", 0.2053, 0.3374, 0.8429], ["O", 0.5988, 0.2586, 0.3275], ["O", 0.9878, 0.3723, 0.9227], ["O", 0.1793, 0.1137, 0.7766], ["Ta", 0.2362, 0.5489, 0.5286], ["O", 0.3006, 0.514, 0.2051], ["O", 0.0932, 0.6278, 0.5426], ["O", 0.8982, 0.0177, 0.0977], ["O", 0.7836, 0.3464, 0.2334], ["O", 0.631, 0.0891, 0.7296], ["O", 0.4561, 0.1656, 0.8615], ["Ta", 0.1988, 0.2781, 0.6928], ["O", 0.9008, 0.9585, 0.3459], ["Ta", 0.7957, 0.4055, 0.6559], ["O", 0.3884, 0.3349, 0.0339], ["O", 0.3948, 0.4696, 0.5519], ["O", 0.0515, 0.2321, 0.6456], ["O", 0.7944, 0.5778, 0.9016], ["Ta", 0.623, 0.1183, 0.3972], ["Ta", 0.7491, 0.6914, 0.3426], ["O", 0.9902, 0.7241, 0.7447], ["O", 0.5081, 0.5971, 0.0558], ["Ta", 0.5055, 0.4704, 0.6567], ["Ta", 0.495, 0.1605, 0.6815], ["O", 0.9518, 0.8246, 0.5497], ["Ta", 0.1311, 0.4948, 0.2401], ["O", 0.5319, 0.0156, 0.3227], ["O", 0.5702, 0.2085, 0.0877], ["Ta", 0.6312, 0.3241, 0.1805], ["O", 0.0953, 0.6303, 0.2006], ["O", 0.762, 0.8095, 0.8555], ["Ta", 0.1161, 0.3077, 0.9741], ["O", 0.8244, 0.259, 0.5979], ["O", 0.6825, 0.4112, 0.0396], ["O", 0.9757, 0.0521, 0.5392], ["O", 0.7826, 0.5605, 0.2599], ["O", 0.9286, 0.1399, 0.8121], ["Ta", 0.6364, 0.7442, 0.5915], ["Ta", 0.3185, 0.62, 0.8301], ["O", 0.8265, 0.2526, 0.0104], ["O", 0.654, 0.9432, 0.1495], ["Si", 0.7891, 0.7089, 0.9441], ["O", 0.9113, 0.5062, 0.6346], ["Ta", 0.0394, 0.7711, 0.8808], ["Ta", 0.8871, 0.1208, 0.9686], ["O", 0.8699, 0.6468, 0.4394], ["Si", 0.5756, 0.7045, 0.1037], ["Ta", 0.1846, 0.0464, 0.9092], ["Ta", 0.803, 0.9673, 0.2132], ["O", 0.896, 0.4796, 0.0916], ["O", 0.6647, 0.4578, 0.5936], ["O", 0.8264, 0.987, 0.6829], ["O", 0.193, 0.4097, 0.6102], ["Ta", 0.7078, 0.9549, 0.7911], ["O", 0.4941, 0.8109, 0.0757], ["O", 0.9228, 0.7331, 0.9824], ["Ta", 0.9197, 0.1424, 0.6533], ["O", 0.1866, 0.4857, 0.393], ["O", 0.7995, 0.8025, 0.244], ["O", 0.7782, 0.3756, 0.8064], ["O", 0.067, 0.9287, 0.9016], ["Si", 0.8643, 0.4559, 0.2235], ["O", 0.7415, 0.0967, 0.2755], ["O", 0.4286, 0.5047, 0.7924], ["O", 0.5181, 0.4275, 0.1963], ["O", 0.256, 0.6116, 0.6884], ["O", 0.588, 0.7024, 0.2438], ["O", 0.5347, 0.3159, 0.6996], ["O", 0.5626, 0.9502, 0.8946], ["O", 0.1776, 0.7035, 0.8929], ["O", 0.6992, 0.7135, 0.0469], ["O", 0.7407, 0.0607, 0.4917], ["O", 0.412, 0.836, 0.2825], ["O", 0.6145, 0.6515, 0.4394], ["O", 0.5292, 0.1498, 0.5269]]}, "structure_after_r2scan": {"lattice_angstrom": [[11.701, 0.171, 0.216], [0.171, 11.955, 0.212], [0.216, 0.212, 11.953]], "sites_fractional": [["O", 0.4114, 0.0475, 0.1042], ["Ta", 0.3951, 0.4871, 0.0856], ["Ta", 0.4263, 0.1864, 0.0087], ["O", 0.5463, 0.6335, 0.6493], ["Ta", 0.4438, 0.9073, 0.8133], ["O", 0.2531, 0.1661, 0.9984], ["O", 0.3438, 0.6501, 0.4409], ["Ta", 0.4696, 0.7305, 0.3877], ["O", 0.0513, 0.15, 0.9908], ["O", 0.4174, 0.0149, 0.7041], ["Ta", 0.8196, 0.4265, 0.9638], ["O", 0.7773, 0.696, 0.6403], ["O", 0.4981, 0.8207, 0.5022], ["O", 0.7366, 0.8308, 0.4661], ["O", 0.3032, 0.5433, 0.9664], ["Ta", 0.493, 0.9378, 0.1832], ["O", 0.1385, 0.3775, 0.1107], ["O", 0.9783, 0.4214, 0.2888], ["Ta", 0.9444, 0.674, 0.5868], ["O", 0.3381, 0.2271, 0.6532], ["O", 0.5993, 0.861, 0.7032], ["Ta", 0.8585, 0.9476, 0.4882], ["O", 0.3118, 0.9501, 0.9082], ["O", 0.767, 0.0298, 0.912], ["O", 0.4067, 0.7509, 0.8138], ["O", 0.202, 0.3381, 0.8437], ["O", 0.5877, 0.2545, 0.3253], ["O", 0.987, 0.3666, 0.9301], ["O", 0.1852, 0.1167, 0.7831], ["Ta", 0.2375, 0.547, 0.5273], ["O", 0.2939, 0.5085, 0.1999], ["O", 0.0988, 0.6342, 0.5443], ["O", 0.8957, 0.0126, 0.091], ["O", 0.7755, 0.345, 0.2353], ["O", 0.6344, 0.0886, 0.7281], ["O", 0.459, 0.1719, 0.862], ["Ta", 0.198, 0.2798, 0.6966], ["O", 0.9014, 0.9579, 0.3388], ["Ta", 0.8046, 0.4075, 0.6569], ["O", 0.3844, 0.3373, 0.0309], ["O", 0.3989, 0.4701, 0.5556], ["O", 0.0632, 0.2212, 0.6366], ["O", 0.7997, 0.5785, 0.9042], ["Ta", 0.6134, 0.1146, 0.3939], ["Ta", 0.7589, 0.6892, 0.3479], ["O", 0.9885, 0.7299, 0.7422], ["O", 0.5034, 0.6033, 0.0654], ["Ta", 0.5105, 0.4728, 0.6561], ["Ta", 0.4994, 0.1645, 0.6834], ["O", 0.9533, 0.8267, 0.5445], ["Ta", 0.1262, 0.4855, 0.2457], ["O", 0.5239, 0.0159, 0.3228], ["O", 0.5682, 0.2065, 0.0845], ["Ta", 0.6284, 0.3166, 0.1759], ["O", 0.0801, 0.6182, 0.2059], ["O", 0.7647, 0.8068, 0.855], ["Ta", 0.1202, 0.3028, 0.9815], ["O", 0.8323, 0.2602, 0.602], ["O", 0.6804, 0.4097, 0.0385], ["O", 0.9727, 0.0558, 0.5254], ["O", 0.7877, 0.5576, 0.2702], ["O", 0.9332, 0.1377, 0.8073], ["Ta", 0.6355, 0.7503, 0.5919], ["Ta", 0.3189, 0.6228, 0.824], ["O", 0.8185, 0.247, 0.0051], ["O", 0.6518, 0.9431, 0.1511], ["Si", 0.7912, 0.7065, 0.9464], ["O", 0.919, 0.5084, 0.6345], ["Ta", 0.0366, 0.777, 0.8749], ["Ta", 0.885, 0.1182, 0.9618], ["O", 0.88, 0.6502, 0.4417], ["Si", 0.5726, 0.7066, 0.1096], ["Ta", 0.1816, 0.0467, 0.915], ["Ta", 0.8011, 0.9645, 0.2102], ["O", 0.891, 0.4741, 0.0938], ["O", 0.6743, 0.4645, 0.5947], ["O", 0.8328, 0.9877, 0.6818], ["O", 0.1882, 0.413, 0.6136], ["Ta", 0.7114, 0.9532, 0.7912], ["O", 0.4926, 0.8166, 0.0812], ["O", 0.9242, 0.7314, 0.9821], ["Ta", 0.9276, 0.1395, 0.6481], ["O", 0.1848, 0.4864, 0.3961], ["O", 0.8028, 0.8018, 0.2445], ["O", 0.7822, 0.3835, 0.8075], ["O", 0.0652, 0.9323, 0.897], ["Si", 0.8608, 0.4488, 0.2259], ["O", 0.7354, 0.0937, 0.2699], ["O", 0.4353, 0.5052, 0.7932], ["O", 0.5123, 0.4192, 0.1909], ["O", 0.2594, 0.6082, 0.6862], ["O", 0.5859, 0.7028, 0.2473], ["O", 0.5439, 0.3162, 0.6934], ["O", 0.5635, 0.946, 0.8936], ["O", 0.1749, 0.7051, 0.886], ["O", 0.6986, 0.7114, 0.0497], ["O", 0.7345, 0.0582, 0.4866], ["O", 0.4075, 0.84, 0.2882], ["O", 0.6215, 0.6564, 0.4422], ["O", 0.5252, 0.1485, 0.5286]]}, "run_times": ["r²SCAN and HSE06 on the channel's crystal in our DFT code (8 atoms): 26 s on 16 vCPUs (Intel Xeon).", "melt, quench and vibrations of the glass with PET-MAD, 6 runs (100 atoms): 1,555 to 1,980 s each on 4 vCPUs (AMD EPYC).", "r²SCAN relaxation of the glass in our DFT code, 6 runs (100 atoms): 198 to 371 s each on 16 vCPUs (AMD EPYC, Intel Xeon).", "levels of the glass in our DFT code, once with HSE06 and twice with dielectric-dependent PBE0, 6 runs (100 atoms): 230 to 503 s each on 16 vCPUs (AMD EPYC, Intel Xeon).", "melt and quench of the insulator on the channel with PET-MAD, 10 runs (211 atoms): 516 to 1,146 s each on 16 vCPUs (AMD EPYC, Intel Xeon).", "r²SCAN relaxation of the stack in our DFT code, 10 runs (211 atoms): 129 to 373 s each on 16 vCPUs (AMD EPYC, Intel Xeon)."]}